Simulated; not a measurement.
{"material": "amorphous SiO₂/largely crystalline HfO₂ with an oxide layer of 50% Na and 50% Nb", "family": "dipole layers between amorphous silica and largely crystalline hafnia", "design": {"dopant": "Na", "codopant": "Nb", "share": 50}, "added_cations_1e14_per_cm2": {"Na": 3.63, "Nb": 3.63}, "method": "Learned potentials made this structure. NEP89 quenched the two films, and PET-MAD relaxed them, and then, with every mass set to 25 u, melted the middle of the stack at 5000 K, held it at 3200 K for 4.5 ps, cooled it to 1400 K in 9 ps and then to 100 K, and relaxed it. r²SCAN at 500 eV (PAW, Γ point, dipole correction) then relaxed it for up to 12 steps, towards 0.12 eV/Å. Atoms tagged 0 stayed where the potentials put them, and those tagged 2 moved as one body. The undoped stacks' and crystalline oxides' values were calculated beforehand in the DFT code, with the same PAW files. A threshold shift is the vacuum step of a blank, which is the same stack with a layer of HfO₂, less this stack's.", "check_against_measurements": "This method missed its check: for six elements, differences between mean shifts were 0.32 V off, where 0.25 was allowed and predicting no change gives 0.44. That supports a large change's direction, and not its size. The other quantities are unchecked. No measured shift was compared for Na. No measured shift was compared for Nb.", "limits": "There is no silicon channel, gate metal or fixed charge, and the layer was put at the interface by hand. The potentials have no explicit long-range electrostatics. PET-MAD's energies favour large dipoles more than r²SCAN's do, so it probably exaggerates differences between layers. The slab's free faces can set its gap. The melt's height is fixed by an assumed volume for each oxide, which the added thickness mostly repeats.", "note": "This is one small glass. Its step scatters from glass to glass by 0.6 to 1.2 V, depending on the layer, so only the mean of many is a prediction. A state's shares are as the DFT code divides it among the atoms, and another division would give other shares.", "zero_of_the_shifts": "The blank only adds HfO₂ to HfO₂, which should shift nothing, yet its vacuum step lies 0.26 ± 0.05 V from that of the stack with no layer, for an unknown cause. So the zero of these shifts is unsure by about that much, and those from the blank were mostly more negative than the measured ones.", "threshold_shift_of_all_cells_V": {"mean": -1.181, "standard_error": 0.086, "cells": 126, "mean_from_the_stack_with_no_layer": -0.92}, "r2SCAN": {"vacuum_step_hafnia_less_silica_eV": -1.233, "slab_gap_eV": 3.066, "highest_filled_state_shares": {"O": 0.94, "Si": 0.04, "Hf": 0.0, "Nb": 0.01, "Na": 0.02}, "lowest_empty_state_shares": {"O": 0.29, "Si": 0.01, "Hf": 0.02, "Nb": 0.67, "Na": 0.01}, "threshold_shift_V": -0.393, "largest_force_left_eV_per_angstrom": 0.072, "dopants": {"Na": {"effective_coordination_number": 3.91, "oxygen_bond_angstrom": 2.34, "share_of_its_oxygens_on_Si": 0.46, "share_of_its_oxygens_on_Hf": 0.23}, "Nb": {"effective_coordination_number": 4.17, "oxygen_bond_angstrom": 1.895, "share_of_its_oxygens_on_Si": 0.17, "share_of_its_oxygens_on_Hf": 0.61}}, "Si_O_Si_bridges": 45, "oxygens_on_one_Si": 5, "O_O_bonds": 0}, "structure_from_the_learned_potentials": {"cell_angstrom": [10.5, 10.5, 29.0], "elements": "O O O Si O Si Si Si O O O O O O Si O Si Si O O O O O O Si O Si O O Si Si Si O Si O O O Si Si O O O O O O O O Si O O O Si O Si O O O O O O Si O Si O Si O Si O Si O Si O O O O O O O Hf O O O O O O Hf Hf Hf O Hf O Hf O O Hf O O O O O O O O O O Hf O O Hf O O O O Hf O Hf Hf O O O O Hf O Hf O O Hf O O O Hf Hf O O Hf Hf Hf Hf O Hf Hf O O Hf Nb O Na Nb O O Na O O O Na Nb O Nb O O O O Na O", "tags": "10100011111111100111100011000101010111110011101110101110000000100111000011211211212212221111122212121121122211221111222221211221111121222221222111111111111111111111", "positions_angstrom": [[6.76, 8.228, 11.489], [4.009, 0.845, 5.791], [1.625, 1.993, 12.319], [4.506, 9.771, 5.906], [3.148, 3.468, 6.258], [2.521, 4.906, 6.854], [3.743, 4.878, 9.74], [9.207, 2.964, 9.287], [5.541, 10.357, 12.271], [8.749, 6.785, 11.988], [9.64, 2.516, 12.515], [2.72, 10.282, 13.314], [3.027, 5.998, 10.617], [7.673, 6.532, 14.469], [5.647, 1.469, 11.993], [4.399, 2.02, 8.151], [7.486, 9.611, 6.097], [4.085, 1.975, 9.765], [4.279, 1.919, 12.823], [3.247, 0.85, 10.665], [9.025, 9.402, 12.607], [7.993, 0.663, 5.956], [10.472, 0.589, 6.34], [8.596, 8.468, 5.683], [5.408, 9.076, 11.257], [6.641, 5.367, 7.243], [9.773, 7.464, 6.239], [3.448, 8.718, 5.194], [9.188, 4.302, 8.368], [2.926, 1.025, 12.314], [3.411, 1.947, 6.853], [8.64, 5.91, 13.33], [0.634, 7.739, 5.349], [0.492, 2.935, 11.677], [2.069, 1.305, 7.511], [3.911, 8.338, 11.3], [1.582, 7.137, 12.337], [8.441, 8.345, 11.603], [1.112, 5.679, 13.0], [8.121, 3.192, 10.48], [2.666, 6.396, 6.146], [0.243, 10.16, 8.736], [9.2, 8.481, 10.131], [3.337, 3.383, 10.164], [0.871, 4.503, 11.901], [9.349, 5.873, 6.166], [5.609, 9.789, 9.814], [2.512, 7.477, 11.009], [1.424, 8.105, 9.95], [8.902, 1.745, 8.234], [5.547, 1.966, 10.471], [9.834, 4.478, 6.879], [5.368, 5.054, 9.738], [8.17, 3.092, 12.105], [0.13, 2.731, 10.096], [1.863, 9.152, 7.035], [10.144, 7.732, 7.815], [6.03, 9.548, 5.324], [9.42, 3.087, 6.074], [0.948, 4.583, 7.028], [9.185, 1.55, 6.634], [3.348, 5.159, 8.212], [5.975, 5.891, 8.492], [7.209, 9.273, 7.66], [2.166, 7.961, 5.92], [7.031, 2.028, 12.583], [10.498, 8.589, 9.177], [7.999, 4.48, 12.89], [1.078, 0.036, 7.396], [4.611, 9.432, 7.503], [5.838, 8.989, 8.458], [5.655, 7.423, 8.846], [3.748, 2.642, 18.172], [8.266, 0.561, 19.6], [1.645, 4.363, 23.753], [5.18, 7.853, 16.203], [8.287, 7.99, 17.046], [4.084, 0.854, 23.803], [9.808, 1.058, 18.414], [5.58, 9.526, 18.212], [1.68, 2.616, 21.796], [0.753, 2.54, 18.117], [1.644, 0.862, 23.75], [6.897, 7.857, 23.754], [0.578, 0.898, 20.159], [5.522, 4.357, 22.28], [0.274, 4.359, 22.278], [8.19, 6.106, 23.378], [0.605, 4.38, 20.02], [6.906, 2.493, 19.553], [8.713, 5.725, 18.823], [1.877, 6.129, 19.659], [2.984, 7.929, 19.759], [4.087, 4.356, 23.804], [5.522, 0.855, 22.281], [9.335, 0.858, 23.806], [3.0, 0.691, 19.508], [1.682, 9.607, 21.796], [6.445, 3.786, 17.837], [9.338, 4.358, 23.803], [6.34, 1.431, 17.823], [8.145, 8.041, 19.807], [9.653, 2.61, 21.988], [3.141, 4.481, 19.728], [0.978, 10.168, 15.503], [8.188, 9.605, 23.379], [9.658, 9.611, 21.99], [4.405, 2.605, 21.99], [6.875, 9.667, 19.747], [2.943, 9.387, 17.61], [6.932, 6.108, 21.794], [9.656, 6.108, 21.984], [0.476, 7.83, 20.186], [4.552, 4.527, 18.159], [5.657, 7.847, 20.153], [10.098, 4.375, 17.974], [8.187, 2.607, 23.38], [4.407, 9.604, 21.988], [6.933, 9.602, 21.797], [6.897, 4.36, 23.75], [1.646, 7.856, 23.747], [4.399, 0.719, 17.942], [1.683, 6.104, 21.791], [9.645, 7.714, 18.524], [1.188, 4.65, 16.473], [4.407, 6.105, 21.987], [0.271, 0.861, 22.28], [8.862, 4.051, 16.415], [5.691, 0.882, 20.196], [5.951, 4.341, 20.148], [1.723, 9.591, 19.614], [2.083, 2.625, 19.632], [9.338, 7.856, 23.8], [8.759, 2.902, 18.849], [0.274, 7.857, 22.275], [5.525, 7.855, 22.28], [2.938, 6.105, 23.376], [2.937, 2.607, 23.379], [4.087, 7.855, 23.804], [7.023, 6.196, 19.718], [2.938, 9.604, 23.378], [6.93, 2.606, 21.798], [6.894, 0.856, 23.75], [4.45, 7.857, 18.293], [6.993, 7.868, 15.698], [6.502, 2.463, 15.154], [5.681, 0.377, 14.623], [7.541, 2.684, 16.574], [8.83, 1.22, 16.637], [3.154, 6.226, 17.848], [4.169, 2.79, 14.962], [0.097, 9.591, 18.299], [4.05, 4.644, 16.133], [10.214, 5.84, 13.828], [8.959, 0.299, 14.393], [2.518, 5.699, 15.899], [2.305, 5.276, 14.01], [2.607, 9.59, 15.612], [5.732, 6.263, 18.208], [3.897, 0.587, 15.96], [7.193, 9.412, 14.894], [2.378, 7.679, 15.464], [0.646, 9.118, 13.165], [0.536, 6.317, 18.118]]}, "structure_after_r2SCAN": {"cell_angstrom": [10.5, 10.5, 29.0], "elements": "O O O Si O Si Si Si O O O O O O Si O Si Si O O O O O O Si O Si O O Si Si Si O Si O O O Si Si O O O O O O O O Si O O O Si O Si O O O O O O Si O Si O Si O Si O Si O Si O O O O O O O Hf O O O O O O Hf Hf Hf O Hf O Hf O O Hf O O O O O O O O O O Hf O O Hf O O O O Hf O Hf Hf O O O O Hf O Hf O O Hf O O O Hf Hf O O Hf Hf Hf Hf O Hf Hf O O Hf Nb O Na Nb O O Na O O O Na Nb O Nb O O O O Na O", "tags": "10100011111111100111100011000101010111110011101110101110000000100111000011211211212212221111122212121121122211221111222221211221111121222221222111111111111111111111", "positions_angstrom": [[6.728, 8.281, 11.468], [4.009, 0.845, 5.791], [1.645, 2.128, 12.299], [4.506, 9.771, 5.906], [3.148, 3.468, 6.258], [2.521, 4.906, 6.854], [3.752, 4.906, 9.738], [9.195, 2.966, 9.284], [5.462, 10.398, 12.246], [8.648, 6.747, 11.842], [9.629, 2.562, 12.512], [2.688, 10.403, 13.277], [3.04, 6.029, 10.612], [7.517, 6.717, 14.296], [5.646, 1.49, 11.978], [4.399, 2.02, 8.151], [7.486, 9.611, 6.097], [4.093, 2.009, 9.756], [4.278, 2.005, 12.769], [3.222, 0.899, 10.637], [9.029, 9.336, 12.601], [7.993, 0.663, 5.956], [10.472, 0.589, 6.34], [8.596, 8.468, 5.683], [5.371, 9.117, 11.242], [6.699, 5.363, 7.282], [9.773, 7.464, 6.239], [3.448, 8.718, 5.194], [9.188, 4.302, 8.368], [2.92, 1.137, 12.266], [3.411, 1.947, 6.853], [8.524, 5.988, 13.258], [0.634, 7.739, 5.349], [0.459, 2.997, 11.655], [2.069, 1.305, 7.511], [3.873, 8.382, 11.284], [1.486, 7.2, 12.225], [8.411, 8.34, 11.558], [0.998, 5.769, 12.917], [8.111, 3.201, 10.478], [2.666, 6.396, 6.146], [0.243, 10.16, 8.736], [9.18, 8.517, 10.098], [3.352, 3.414, 10.169], [0.769, 4.581, 11.834], [9.349, 5.873, 6.166], [5.589, 9.814, 9.794], [2.492, 7.508, 10.957], [1.437, 8.107, 9.859], [8.902, 1.745, 8.234], [5.557, 1.985, 10.453], [9.834, 4.478, 6.879], [5.378, 5.062, 9.746], [8.152, 3.119, 12.104], [0.119, 2.732, 10.082], [1.863, 9.152, 7.035], [10.144, 7.732, 7.815], [6.03, 9.548, 5.324], [9.42, 3.087, 6.074], [0.948, 4.583, 7.028], [9.185, 1.55, 6.634], [3.348, 5.159, 8.212], [6.018, 5.897, 8.519], [7.209, 9.273, 7.66], [2.166, 7.961, 5.92], [7.04, 2.018, 12.577], [10.49, 8.596, 9.165], [7.946, 4.506, 12.884], [1.078, 0.036, 7.396], [4.611, 9.432, 7.503], [5.838, 8.989, 8.458], [5.655, 7.423, 8.846], [3.52, 3.122, 18.018], [7.993, 1.057, 19.357], [1.38, 4.854, 23.521], [4.974, 8.284, 15.964], [8.073, 8.379, 16.761], [3.819, 1.345, 23.571], [9.56, 1.533, 18.19], [5.342, 10.008, 17.974], [1.415, 3.107, 21.564], [0.508, 2.997, 17.898], [1.379, 1.354, 23.517], [6.632, 8.348, 23.522], [0.31, 1.372, 19.93], [5.257, 4.848, 22.048], [0.008, 4.85, 22.045], [7.925, 6.597, 23.145], [0.343, 4.864, 19.784], [6.667, 2.966, 19.311], [8.495, 6.207, 18.628], [1.63, 6.618, 19.442], [2.736, 8.407, 19.553], [3.822, 4.847, 23.572], [5.256, 1.346, 22.048], [9.07, 1.35, 23.573], [2.728, 1.157, 19.287], [1.417, 10.098, 21.563], [6.239, 4.267, 17.638], [9.072, 4.849, 23.571], [6.088, 1.918, 17.566], [7.887, 8.542, 19.526], [9.388, 3.101, 21.755], [2.878, 4.962, 19.554], [0.804, 10.526, 15.271], [7.923, 10.096, 23.147], [9.393, 10.102, 21.758], [4.14, 3.096, 21.758], [6.617, 10.157, 19.522], [2.722, 9.818, 17.402], [6.667, 6.599, 21.562], [9.391, 6.599, 21.752], [0.212, 8.314, 19.952], [4.34, 4.996, 18.016], [5.404, 8.34, 19.923], [9.88, 4.858, 17.767], [7.922, 3.098, 23.148], [4.142, 10.096, 21.755], [6.668, 10.093, 21.564], [6.631, 4.851, 23.518], [1.381, 8.347, 23.515], [4.149, 1.202, 17.745], [1.418, 6.595, 21.559], [9.407, 8.196, 18.27], [1.025, 5.075, 16.358], [4.142, 6.596, 21.755], [0.006, 1.352, 22.048], [8.664, 4.54, 16.192], [5.423, 1.37, 19.949], [5.692, 4.832, 19.918], [1.468, 10.059, 19.384], [1.834, 3.102, 19.415], [9.073, 8.347, 23.568], [8.522, 3.372, 18.603], [0.009, 8.348, 22.043], [5.26, 8.346, 22.048], [2.673, 6.596, 23.144], [2.672, 3.098, 23.146], [3.822, 8.346, 23.572], [6.798, 6.691, 19.491], [2.673, 10.095, 23.146], [6.665, 3.097, 21.565], [6.629, 1.347, 23.518], [4.22, 8.335, 18.08], [6.78, 8.149, 15.432], [6.282, 3.024, 14.943], [5.663, 0.818, 14.779], [7.333, 3.186, 16.356], [8.579, 1.669, 16.406], [2.94, 6.683, 17.677], [3.997, 3.378, 14.607], [-0.152, 10.071, 18.054], [3.913, 5.111, 15.994], [10.108, 5.975, 13.75], [8.97, 0.385, 14.36], [2.351, 6.113, 15.75], [2.212, 5.417, 13.915], [2.449, 9.984, 15.385], [5.521, 6.749, 17.986], [3.668, 1.035, 15.771], [7.011, 9.648, 14.569], [2.17, 8.043, 15.229], [0.595, 9.053, 13.217], [0.31, 6.82, 17.879]]}, "run_times": ["melt and quench of 2 cells with the learned potential PET-MAD, 64 runs (164 atoms): 2,143 to 8,063 s each on 4 vCPUs (AMD EPYC, Intel Xeon).", "r²SCAN relaxation, 127 runs (164 atoms): 98 to 1,112 s each on 16 vCPUs (AMD EPYC, Intel Xeon).", "HSE06 single point, 3 runs (164 atoms): 463 to 929 s each on 16 vCPUs (AMD EPYC, Intel Xeon)."]}